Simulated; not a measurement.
{"formula": "MnRh2Ir8", "space_group": "C2/m", "property": "magnetic ground state among collinear orders", "method": {"name": "r²SCAN", "program": "dft", "known_error": "On metals of V to Ni other than oxides and halides in our tests, it told rightly whether a magnet has a net moment or is an antiferromagnet in 82 of 96, made strong magnets' net moments 14% too large on average, and gave moments to 13 of 22 that have no magnetic order. Its competing phases and elements may have used any of our builds. Put on one zero, their energies agreed within 0.13 meV per atom in nine of ten, but about one magnetic run in fifty ended in another state."}, "notes": ["The moments are spins alone, and a site's is that within a sphere whose radius is about 0.4 of its atom's shortest bond.", "A label such as Ir1 counts that element's sites, in the structure's order.", "The values with spin–orbit coupling rest on a further run, with no atom moved and the spins started along c. All the others leave it out.", "The polarisation is averaged over about 0.1 eV.", "Moments that are too large can reverse the polarisation's sign, as they do in iron.", "In our tests r²SCAN made most magnetic metals' net moments too large, a few by over half. A weak moment can be several times too large, and even a large one may not be real."], "caution": "Some of these results are doubtful; see the notes after them.", "values": {"magnetic_order": "ferromagnetic", "kind_of_order_is_decided_in_this_method": false, "net_moment_μB_per_formula_unit": 2.16, "magnetisation_T": 0.16, "site_moments_μB": {"Mn": 3.43, "Rh": -0.18, "Ir1": -0.1, "Ir2": -0.13, "Ir3": -0.11, "Ir4": -0.11}, "spin_polarisation_at_fermi_level_percent": 4, "with_spin_orbit": {"sizes_of_spin_moments_μB": {"Mn": 3.42, "Rh": 0.15}, "net_spin_moment_μB_per_formula_unit": 2.3}, "without_it_on_the_same_k_points": {"sizes_of_spin_moments_μB": {"Mn": 3.43, "Rh": 0.16}, "net_spin_moment_μB_per_formula_unit": 2.22}, "list_of_orders": [{"order": "parallel spins", "energy_meV_per_magnetic_atom": 0}, {"order": "spins opposed in none of the Mn–Mn pairs at 3.82 Å, none at 6.06 Å and half at 7.16 Å", "energy_meV_per_magnetic_atom": 1.7}, {"order": "spins opposed in all of the Mn–Mn pairs at 3.82 Å, none at 6.06 Å and 3/4 at 7.16 Å", "energy_meV_per_magnetic_atom": 13.9}, {"order": "spins opposed in half of the Mn–Mn pairs at 3.82 Å, none at 6.06 Å and 3/8 at 7.16 Å", "energy_meV_per_magnetic_atom": 16.2}]}, "structure": {"cell": {"a": 13.796, "b": 3.824, "c": 6.058, "beta": 105.28}, "sites": [["Mn", "2a", 0, 0, 0], ["Rh", "4i", 0.2725, 0, 0.3616], ["Ir", "4i", 0.0905, 0, 0.4553], ["Ir", "4i", 0.1815, 0, 0.9078], ["Ir", "4i", 0.3646, 0, 0.8191], ["Ir", "4i", 0.4553, 0, 0.2716]], "relaxed_in": "r²SCAN", "starting_structure": "a calculated one from the Alexandria database"}, "ground_state": {"method": "r²SCAN", "program": "dft", "energy_above_hull_meV_per_atom": 19}, "notes_on_the_results": {"notes": ["By their coarse meshes of k-points, the list's energies can be several meV off.", "The magnetic order is undecided, since the lowest states are too close to rank with confidence. One of them has opposed spins and no net moment, and the values are for another.", "This is the lowest state found from seven collinear starts. The list's distances and energies, per Mn, are from rougher runs with fewer k-points, on the structure relaxed from parallel spins. With the two compared states relaxed and with the full k-points, the best other state lies 0.8 meV per Mn higher. The list leaves out further states, from +16.7 up."]}}